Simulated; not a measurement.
{"formula": "RbK2Sn2Cl7", "space_group": "Imm2", "property": "band gap", "method": {"name": "HSE06, without phonons or spin–orbit coupling, but for the values that name the coupling", "program": "dft", "known_error": "In our tests on 31 oxides and halides of Zn, Cd, Ga, In, Ge, Sn or Sb, HSE06's gap was nearly always narrower than the measured one, by 0.55 eV on average."}, "notes": ["The change that spin–orbit coupling makes to the gap is from HSE06 made self-consistent with it.", "If this is a halide perovskite, its gap with the coupling is far too narrow: in our tests by 0.5 eV with germanium, and in static cubic cells by 1.1 to 2.1 with tin and 1.5 with lead.", "Coordinates of k are in the reciprocal axes of the conventional cell."], "caution": "The crystal's structure or ground state is in some doubt; see the notes after the results.", "values": {"band_gap_eV": 2.99, "gap_type": "direct", "valence_top_at": "zone-boundary point k = (0.5, 0.5, 0.5)", "conduction_bottom_at": "zone-boundary point k = (0.5, 0.5, 0.5)", "least_direct_gap_eV": 2.99, "band_gap_with_spin_orbit_eV": 2.88, "least_direct_gap_with_spin_orbit_eV": 2.88}, "structure": {"cell": {"a": 5.665, "b": 22.945, "c": 6.15}, "sites": [["Rb", "2a", 0, 0, 0], ["K", "4d", 0, 0.2714, 0.2773], ["Sn", "4d", 0, 0.3828, 0.8438], ["Cl", "2b", 0, 0.5, 0.8965], ["Cl", "4d", 0, 0.1225, 0.3138], ["Cl", "4d", 0, 0.2613, 0.7684], ["Cl", "4d", 0, 0.4028, 0.4413]], "relaxed_in": "r²SCAN+rVV10", "starting_structure": "a calculated one from the Alexandria database"}, "ground_state": {"method": "r²SCAN+rVV10", "program": "dft", "energy_above_hull_meV_per_atom": 64, "band_gap_eV": 2.57, "band_gap_with_spin_orbit_eV": 2.46, "magnetic_order": "none"}, "notes_on_the_results": {"notes": ["The valence bands are as high at the zone-boundary point k = (0.5, 0, 0.5), to within 0.01 eV.", "The remaining notes are on the crystal's structure and ground state.", "The crystal's relaxation moved far from the starting structure."]}, "run_times": {"this_property": ["HSE06 single point with band energies, 2 runs (12 atoms, bands at 3 k-points): 22 s (9 k-points) and 30 s (25 k-points) on 16 vCPUs (Intel Xeon).", "HSE06+SOC single point with band energies (12 atoms, 9 k-points, bands at 3 k-points): 3.0 min on 16 vCPUs (Intel Xeon).", "Together these used 62 vCPU-minutes."]}}